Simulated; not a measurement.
{"material": "amorphous Mg₅₀Si₅₀ oxide", "nominal_atomic_percent": {"Mg": 20.0, "O": 60.0, "Si": 20.0}, "how_its_cells_were_made": "The learned potential PET-MAD-S 1.6 cooled 6 melts of about 100 atoms (starting temperature 3400 to 4100 K) at 75 to 89 K/ps, with its pressure corrected to DFT's, to 45% of their starting temperature, and then to 300 K in a few ps. VASP, in r²SCAN+rVV10 without spin, then relaxed each glass's atoms and volume at 0 K. Springs kept the hot anions from pairing. So fast a quench leaves more disorder than a real glass has, and the composition may really crystallise or unmix.", "cell": "Number 4 of 6. One cell's values scatter about the glass's.", "atoms_in_the_cell": {"Mg": 20, "O": 60, "Si": 20}, "structure": {"method": "A learned potential's quench, last relaxed in r²SCAN+rVV10 by our DFT code.", "cubic_cell_side_angstrom": 10.735, "positions_angstrom": {"Mg": [[8.25, 0.24, 9.25], [8.07, 5.93, 0.24], [2.98, 0.49, 3.8], [8.79, 5.72, 5.17], [3.01, 4.79, 0.13], [0.25, 4.35, 7.31], [2.31, 7.88, 9.64], [3.58, 3.39, 5.72], [5.48, 9.53, 5.45], [5.5, 1.48, 7.06], [5.47, 9.93, 10.4], [6.47, 5.1, 7.93], [9.81, 3.11, 0.11], [5.62, 3.92, 1.67], [9.32, 2.78, 4.79], [4.36, 2.63, 9.48], [10.28, 6.41, 2.16], [0.39, 10.72, 9.9], [4.66, 7.91, 7.65], [6.94, 1.49, 1.38]], "O": [[5.24, 5.38, 4.11], [4.7, 0.71, 9.08], [2.36, 0.85, 1.79], [4.28, 9.94, 1.11], [0.29, 3.67, 4.52], [9.43, 0.84, 5.69], [4.66, 5.2, 6.68], [10.54, 9.44, 4.18], [4.92, 0.25, 4.25], [3.08, 6.86, 8.03], [8.27, 2.12, 9.83], [2.24, 4.43, 7.03], [8.7, 7.85, 8.12], [7.13, 10.41, 0.73], [3.68, 7.2, 3.28], [0.01, 8.75, 6.72], [8.4, 4.22, 3.96], [6.85, 0.12, 6.44], [8.87, 8.94, 2.14], [1.48, 3.29, 2.12], [7.08, 5.63, 6.09], [2.16, 10.72, 8.27], [5.42, 2.6, 5.37], [8.02, 9.44, 4.63], [9.38, 3.08, 6.87], [0.43, 7.24, 8.78], [5.33, 7.6, 5.74], [0.85, 1.95, 6.97], [1.77, 6.2, 10.6], [6.22, 7.03, 8.54], [7.59, 7.93, 10.65], [9.89, 0.58, 8.29], [4.29, 9.82, 6.96], [6.16, 2.97, 8.24], [10.08, 6.09, 6.66], [9.2, 7.09, 3.84], [4.08, 5.05, 1.74], [0.5, 1.74, 0.14], [7.22, 4.96, 1.72], [9.43, 9.87, 10.43], [7.43, 1.28, 4.2], [2.71, 4.76, 4.02], [5.62, 2.27, 2.66], [1.75, 9.53, 0.12], [2.42, 9.45, 2.85], [5.95, 2.81, 0.06], [3.98, 8.96, 9.3], [9.76, 4.62, 1.6], [7.53, 4.68, 9.57], [1.17, 7.08, 2.61], [1.93, 8.12, 4.99], [3.98, 4.6, 9.12], [8.47, 2.53, 1.83], [6.85, 9.61, 8.89], [1.71, 10.62, 5.63], [2.94, 2.81, 0.05], [10.67, 4.6, 9.4], [2.56, 2.28, 4.35], [3.45, 1.76, 6.92], [9.88, 6.71, 0.23]], "Si": [[8.44, 4.06, 2.36], [1.81, 2.17, 0.99], [0.27, 6.07, 10.0], [2.73, 10.03, 1.3], [9.16, 8.68, 3.71], [5.63, 6.03, 5.56], [0.84, 9.22, 5.42], [9.99, 1.61, 7.1], [2.09, 0.93, 6.89], [3.77, 10.29, 8.41], [2.23, 7.9, 3.39], [10.16, 7.44, 7.52], [5.77, 1.66, 4.13], [1.65, 3.48, 3.74], [8.32, 9.29, 0.67], [3.35, 5.3, 7.79], [3.88, 5.61, 3.23], [7.34, 8.09, 8.96], [7.04, 3.13, 9.61], [7.96, 0.2, 5.3]]}}, "density": {"method": "The volume that VASP's r²SCAN+rVV10 gave after the learned potential's quench.", "known_error": "It was 4% from the measured density (root mean square) in 45 oxide glasses and dense films.", "g_per_cm3": 2.69}, "thermal_conductivity": {"method": "Calculated by the harmonic theory of Allen and Feldman, in r²SCAN+rVV10 without spin, by our plane-wave PAW DFT code. That relaxed the cell's atoms again at its volume, to 0.003 eV/Å, and found its force constants by perturbation theory, at 500 eV and Γ. They were interpolated to 4×4×4 wavevectors, with the long-ranged forces of the Born charges. A mode's diffusivity sums its couplings to the others by the heat flux, and we gave that sum's delta function a Gaussian's standard deviation of 1.4 meV, which is four spacings of the lower half of the modes. The modes have Bose–Einstein statistics, and the structure is frozen at every temperature. Anharmonicity, the long free paths of sound waves, any electrons' heat and a film's interfaces are left out.", "known_error": "It usually reads low, and it failed its check on films. For about 55 bulk oxide glasses at room temperature, it gave a median 0.8 of the measured value, and 0.65 to 1.1 for eight in ten. About a quarter of those were measured as diffusivities, which we multiplied by our own heat capacities. For 19 oxide and nitride films the median was 0.8 too, but that range was 0.5 to 1.6, and it predicted the changes between one laboratory's films no better than assuming none. In–Zn and In–Ga–Zn oxides read 0.45 to 0.75, and no oxide of Hf or Zr could be checked. Other temperatures are nearly unchecked, and the cold values can be much lower still, as Si₃N₄'s was at 100 K.", "at_300_k_w_per_m_k": 1.05, "along_x_y_and_z_at_300_k_w_per_m_k": [0.994, 1.03, 1.13], "by_temperature_w_per_m_k": {"100 K": 0.494, "150 K": 0.717, "200 K": 0.871, "250 K": 0.977, "300 K": 1.05, "400 K": 1.15, "500 K": 1.21, "600 K": 1.24}}, "dielectric_response": {"method": "Perturbation theory in r²SCAN+rVV10 by our DFT code, on a shifted 2×2×2 mesh, with the ions' part from the harmonic modes at Γ. One soft mode can dominate that part in a cell.", "known_error": "These weren't themselves checked against measurements. In 356 oxide cells both constants were a median 2% above those of a method in VASP, whose static constant erred by about 25% against measured oxides. That one was 1.6 to 1.8 times too high for five of nine films with much La or Zr, and only 0.4 to 0.6 of the four highest measured constants, those of Nb₂O₅, SrTa₂O₆, LaLuO₃ and a bismuth borate.", "electronic_dielectric_constant": 2.49, "static_dielectric_constant": 7.08, "mean_born_charges_e": {"Mg": 2.02, "O": -1.68, "Si": 3.02}}, "run_times": ["r²SCAN+rVV10 relaxation, perturbation theory with a field and Allen–Feldman sums in our DFT code (100 atoms): 424 s on 16 vCPUs (AMD EPYC)."]}